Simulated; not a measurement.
{"formula": "VNiPd2", "space_group": "I4/mmm", "property": "magnetic moments under pressure", "method": {"name": "r²SCAN, from cells of slightly less and more volume with the shape and atoms relaxed, at 0 K", "program": "dft", "known_error": "In our tests of r²SCAN on three strongly magnetic metals, the net moment's fall with pressure was within 12% of the measured one in two of them, but three times too small in YFe₂, and in 29 crystals whose d ln m/d ln V was 1 or more, another meta-GGA found no magnetic order in half, and typically differed by a factor of two in the rest."}, "notes": ["The remaining notes are on the crystal's structure and ground state.", "r²SCAN can give a metal moments that are too large, or that the real one lacks, and can choose the wrong order."], "values": {"log_moment_slope_with_log_volume": 4.08, "hydrostatic_bulk_modulus_GPa": 192}, "structure": {"cell": {"a": 3.771, "c": 7.507}, "sites": [["V", "2a", 0, 0, 0], ["Ni", "2b", 0, 0, 0.5], ["Pd", "4d", 0, 0.5, 0.25]], "relaxed_in": "r²SCAN", "starting_structure": "a calculated one from the Alexandria database"}, "ground_state": {"method": "r²SCAN", "program": "dft", "energy_above_hull_meV_per_atom": 54, "magnetic_order": "antiferromagnetic"}, "notes_on_the_results": {"notes": ["With 2% less and more volume (steps of 0.02 in ln V), and the shape and atoms relaxed, in the same magnetic order, the pressure changes by +4.06 and −3.61 GPa, which is a bulk modulus of 192 GPa. Each 1% of volume changes a by 0.33% and c by 0.35%.", "The integral of the spin density's size, which is 0.49 μB per atom, changes by −7.94% when squeezed and by +8.37% when stretched, so d ln m/d ln V is 4.08.", "The remaining notes are on the crystal's structure and ground state.", "The crystal's relaxation began in space group Cmcm with 8 atoms in the primitive cell, and ended within 0.03 Å of the higher symmetry of space group I4/mmm."]}, "run_times": {"this_property": ["r²SCAN relaxation in a fixed cell, 8 runs (16 atoms, 420 k-points, spin-polarised, 1 step): 23 to 97 s each on 16 vCPUs, summing to 6.1 min."]}}